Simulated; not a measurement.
{"formula": "C4H4O2", "space_group": "P-1", "property": "band gap under pressure", "method": {"name": "r²SCAN+rVV10, from cells of slightly less and more volume with the shape and atoms relaxed, at 0 K", "program": "dft", "known_error": "In our tests of r²SCAN on nine mostly stiff crystals without moments, the gap's dE/d ln V was on average 1.0 eV from the measured one and its dE/dP 7 meV per GPa, though a soft crystal's error per GPa can be many times that."}, "notes": ["Its molecules, chains or layers are only weakly bound to one another, so the modulus, and any slope per GPa, is rough.", "The remaining notes are on the crystal's structure and ground state.", "In a crystal of molecules, the gap in r²SCAN+rVV10 was typically 35 to 45% narrower than by G₀W₀ in our tests."], "caution": "Some of these results are doubtful; see the notes after them.", "values": {"gap_slope_with_pressure_meV_per_GPa": -110, "gap_slope_with_log_volume_eV": 1.3, "least_direct_gap_slope_with_log_volume_eV": 0.76, "hydrostatic_bulk_modulus_GPa": 11.8}, "structure": {"cell": {"a": 4.863, "b": 6.68, "c": 6.885, "alpha": 112.47, "beta": 97.81, "gamma": 105.69}, "sites": [["C", "2i", 0.0938, 0.4402, 0.2383], ["C", "2i", 0.1912, 0.7428, 0.8568], ["C", "2i", 0.3324, 0.5948, 0.3151], ["C", "2i", 0.3831, 0.2277, 0.6017], ["H", "2i", 0.0427, 0.0943, 0.6833], ["H", "2i", 0.1796, 0.8966, 0.9857], ["H", "2i", 0.2756, 0.7885, 0.7346], ["H", "2i", 0.3508, 0.6871, 0.9312], ["O", "2i", 0.2478, 0.2186, 0.7525], ["O", "2i", 0.2754, 0.0955, 0.405]], "relaxed_in": "r²SCAN+rVV10", "starting_structure": "a measured one from the Crystallography Open Database"}, "ground_state": {"method": "r²SCAN+rVV10", "program": "dft", "energy_above_hull_meV_per_atom": 358, "band_gap_eV": 4.1, "magnetic_order": "none"}, "notes_on_the_results": {"notes": ["With 2% less and more volume (steps of 0.02 in ln V), and the shape and atoms relaxed, the pressure changes by +0.26 and −0.22 GPa, which is a bulk modulus of 11.8 GPa. Each 1% of volume changes a by 0.21%, b by 0.46% and c by 0.37%, and the angles too.", "The r²SCAN+rVV10 gap changes by −26 meV when squeezed and by +26 meV when stretched, so dE/d ln V is 1.30 eV and dE/dP is −110.3 meV per GPa.", "The least direct gap changes by −15 meV when squeezed and by +15 meV when stretched, so its dE/d ln V is 0.76 eV and its dE/dP is −64.2 meV per GPa.", "A slope of under 1 eV in the volume is within the method's error, so even its sign is unsure.", "The remaining notes are on the crystal's structure and ground state.", "Its volume ends 9% smaller than in the measured structure from which it began. The calculation leaves out thermal and zero-point expansion.", "Another structure of this formula, in space group P2_12_12_1, made of separate C₆H₆O₃ molecules, lies 154 meV per atom below the crystal."]}, "run_times": {"this_property": ["r²SCAN+rVV10 relaxation in a fixed cell, 11 runs (20 atoms, 210 k-points): from 7 s (2 steps) to 45 s (7 steps) on 16 vCPUs, summing to 3.3 min.", "r²SCAN+rVV10 single point with band energies, 3 runs (20 atoms, 60 k-points, bands at 80 k-points): 6 s each on 16 vCPUs (AMD EPYC), summing to 18 s.", "Together these used 57 vCPU-minutes."]}}